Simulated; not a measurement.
{"formula": "FrCmTe2", "space_group": "P6_3/mmc", "property": "relaxed structure and formation energy", "method": {"name": "r²SCAN+rVV10", "program": "dft", "known_error": "On compounds of Pa to Cm in our tests, with or without rVV10, it missed over 50 measured formation enthalpies by 0.07 to 0.08 eV per atom and 147 volumes by 2.2% on average."}, "notes": ["DFT took every step of the relaxation. No distortion of lower symmetry was looked for, except any that an order of spins or orbitals brings, so the crystal may be unstable against one.", "The values with spin–orbit coupling rest on a further run, with no atom moved and the spins started along c. All the others leave it out. With Pa to Cm we haven't tested the coupling's effect on the formation energy against measurement, and it can differ much between functionals and between programs.", "The hull is built from a list of measured and predicted phases of these elements, in the same method. Most of those were relaxed by a learned potential and then loosely by DFT, which in a few left the potential's cell as it was.", "The density takes Cm's mass number as 247.", "Nearly all the compounds of Cm and Fr from which the hull is built are copies of like elements' compounds, so a missing competing phase is likelier than usual.", "Francium and curium have no stable isotopes, so this crystal is radioactive.", "Its gap is called direct or indirect in the zone of the magnetic cell, which is twice as large as the crystal's primitive cell and folds its bands.", "The gap in r²SCAN+rVV10 is typically 20 to 30% too narrow, by our tests.", "With spin–orbit coupling a gap in r²SCAN+rVV10 is usually too narrow, so it needn't be nearer the real one than the gap without.", "r²SCAN+rVV10 can choose the wrong magnetic order, or give one to a crystal that really has none."], "caution": "Some of these results are doubtful; see the notes after them.", "values": {"formation_energy_eV_per_atom": -1.543, "energy_above_hull_meV_per_atom": 0, "band_gap_eV": 1.68, "gap_is_direct": true, "least_direct_gap_eV": 1.68, "density_g_per_cm3": 7.34, "volume_Å3_per_atom": 41.04, "magnetic_order": "antiferromagnetic", "kind_of_order_is_decided_in_this_method": true, "net_moment_μB_per_formula_unit": 0.0, "formation_energy_with_spin_orbit_eV_per_atom": -1.525, "band_gap_with_spin_orbit_eV": 1.42, "dimensions_of_bonding": 3, "is_polar": false, "nearest_neighbours_Å": {"Cm–Te": 3.16, "Fr–Te": 3.85}, "neighbours": {"Fr": "6 Te at 3.85 Å [FrTe₆ trigonal prism]", "Cm": "6 Te at 3.16 Å [CmTe₆ octahedron, angles 87 to 93°]", "Te": "3 Cm at 3.16 Å and 3 Fr at 3.85 Å"}, "lowest_mixture_of_other_formulas": [{"formula": "Fr3Cm7Te12", "space_group": "Pmn2_1", "share_of_atoms": 0.786, "formation_energy_eV_per_atom": -1.547, "structure_is_by_analogy": true}, {"formula": "Fr2Te", "space_group": "Pnma", "share_of_atoms": 0.214, "formation_energy_eV_per_atom": -1.177, "structure_is_by_analogy": true}], "energy_above_that_mixture_meV_per_atom": -75}, "structure": {"cell": {"a": 4.582, "c": 18.059}, "sites": [["Fr", "2c", "1/3", "2/3", 0.25], ["Cm", "2a", 0, 0, 0], ["Te", "4f", "1/3", "2/3", 0.5952]], "relaxed_in": "r²SCAN+rVV10", "before_relaxation": {"source": "a guess, made by putting other elements into another crystal's structure, with its cell estimated from like compounds, by learned potentials and a fit to DFT's volumes", "space_group": "P6_3/mmc", "cell": {"a": 4.665, "c": 17.873}, "sites": [["Fr", "2c", "1/3", "2/3", 0.25], ["Cm", "2a", 0, 0, 0], ["Te", "4f", "1/3", "2/3", 0.5962]]}}, "notes_on_the_results": {"notes": ["Through its 6 Te, Cm shares edges with 6 Cm. That count leaves out Fr.", "The formation energy is relative to bcc Fr (a calculated form, as the solid has never been made), antiferromagnetic distorted double hcp Cm and trigonal Te.", "Another structure of this formula, one built by analogy with a form of CsNdTe₂, in space group R-3m, lies 2 meV per atom above the crystal, which counts as a tie, and has nearly the same volume.", "The relaxed crystal is itself among the listed phases, one built by analogy with a form of CsPuTe₂.", "Its band edges weren't searched for again with spin–orbit coupling, so its gap with that may be too wide."]}, "run_times": {"relaxation_and_ground_state": ["r²SCAN+rVV10 single point, 5 runs (spin-polarised): from 42 s (8 atoms, 50 k-points, light settings) to 2.1 min (16 atoms, 25 k-points, light settings) on 4 vCPUs (Intel Xeon), summing to 5.5 min.", "r²SCAN+rVV10 single point, 3 runs (16 atoms, 36 k-points, spin-polarised, light settings): 32 to 57 s each on 16 vCPUs (Intel Xeon), summing to 2.4 min.", "r²SCAN+rVV10 relaxation, 3 runs (spin-polarised): from 1.7 min (8 atoms, 128 k-points, 4 steps) to 4.8 min (16 atoms, 64 k-points, 4 steps) on 16 vCPUs (Intel Xeon), summing to 9.0 min.", "r²SCAN+rVV10 single point with band energies, 3 runs (16 atoms, spin-polarised): from 53 s (12 k-points, bands at 12 k-points) to 3.4 min (64 k-points, bands at 12 k-points) on 16 vCPUs (Intel Xeon), summing to 7.3 min.", "r²SCAN+rVV10+SOC single point with band energies (16 atoms, 12 k-points, bands at 12 k-points): 14 min on 16 vCPUs (Intel Xeon).", "Together these used 9.1 vCPU-hours."]}}